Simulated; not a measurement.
{"formula": "NaGaGe2O6", "space_group": "C2/c", "property": "infrared spectrum", "method": {"name": "r²SCAN, from the harmonic vibrations at Γ and the Born charges", "program": "dft", "known_error": "In our tests of r²SCAN on 200 measured infrared and Raman lines of 41 crystals, half of the frequencies were within 1.6% and nine in ten within 7%, soft ones worst, but no intensity was compared with a measurement."}, "notes": ["By symmetry, the optical modes are 14Ag + 16Bg, seen in Raman spectra alone; and 13Au + 14Bu, seen in infrared spectra alone.", "Only a few kinds of bond are examined in naming a mode's motion, so it may also stretch others.", "The lines are at their harmonic, transverse frequencies. Stability away from Γ wasn't calculated. Intensities are areas, averaged over directions and for a mole of the formula as it's written. A relative one has the largest as 100, and is null where symmetry forbids the line. Brackets give the direction of the field that is absorbed. Only the main shares of the kinetic energy are given.", "The remaining notes are on the crystal's structure and ground state.", "The gap in r²SCAN is typically 20 to 30% too narrow, by our tests."], "caution": "Some of these results are doubtful; see the notes after them.", "structure": {"cell": {"a": 9.92, "b": 8.81, "c": 5.465, "beta": 107.34}, "sites": [["Na", "4e", 0, 0.1959, 0.25], ["Ga", "4e", 0, 0.593, 0.25], ["Ge", "8f", 0.2116, 0.0962, 0.7734], ["O", "8f", 0.1034, 0.4188, 0.1269], ["O", "8f", 0.1374, 0.0132, 0.9946], ["O", "8f", 0.142, 0.2749, 0.692]], "relaxed_in": "r²SCAN", "starting_structure": "a measured one from the Crystallography Open Database"}, "values": {"infrared_active_lines": 27, "strongest_line_cm-1": 705, "its_intensity_km_per_mol": 1003, "total_intensity_km_per_mol": 5962, "highest_polar_longitudinal_frequency_cm-1": 951, "lines": [{"frequency_cm-1": 92, "symmetry": "Ag", "relative_intensity": null, "raman_active": true, "kinetic_energy": "O 65%, Ge 33%"}, {"frequency_cm-1": 106, "symmetry": "Bg", "relative_intensity": null, "raman_active": true, "kinetic_energy": "Ge 44%, Na 35%"}, {"frequency_cm-1": 111, "symmetry": "Ag", "relative_intensity": null, "raman_active": true, "kinetic_energy": "O 50%, Ge 49%"}, {"frequency_cm-1": 112, "symmetry": "Bu (⊥ b)", "relative_intensity": 0, "raman_active": false, "kinetic_energy": "O 43%, Ga 22%, Ge 18%"}, {"frequency_cm-1": 138, "symmetry": "Bg", "relative_intensity": null, "raman_active": true, "kinetic_energy": "Na 59%, O 22%, Ge 16%"}, {"frequency_cm-1": 140, "symmetry": "Bu (⊥ b)", "relative_intensity": 2, "raman_active": false, "kinetic_energy": "Na 60%, Ga 19%"}, {"frequency_cm-1": 157, "symmetry": "Ag", "relative_intensity": null, "raman_active": true, "kinetic_energy": "Ge 44%, Na 24%, O 18%"}, {"frequency_cm-1": 158, "symmetry": "Bg", "relative_intensity": null, "raman_active": true, "kinetic_energy": "Ga 58%, O 25%, Ge 17%"}, {"frequency_cm-1": 159, "symmetry": "Au (∥ b)", "relative_intensity": 6, "raman_active": false, "kinetic_energy": "Ge 34%, Ga 33%, O 32%"}, {"frequency_cm-1": 172, "symmetry": "Ag", "relative_intensity": null, "raman_active": true, "kinetic_energy": "Ga 52%, Ge 21%, Na 18%"}, {"frequency_cm-1": 184, "symmetry": "Bg", "relative_intensity": null, "raman_active": true, "kinetic_energy": "Na 62%, O 18%, Ge 17%"}, {"frequency_cm-1": 196, "symmetry": "Bu (⊥ b)", "relative_intensity": 8, "raman_active": false, "kinetic_energy": "Na 65%, O 24%"}, {"frequency_cm-1": 199, "symmetry": "Au (∥ b)", "relative_intensity": 4, "raman_active": false, "kinetic_energy": "Na 64%, Ge 21%"}, {"frequency_cm-1": 204, "symmetry": "Bu (⊥ b)", "relative_intensity": 4, "raman_active": false, "kinetic_energy": "O 36%, Ga 31%, Ge 21%"}, {"frequency_cm-1": 209, "symmetry": "Bg", "relative_intensity": null, "raman_active": true, "kinetic_energy": "Ga 52%, Ge 28%, O 18%"}, {"frequency_cm-1": 211, "symmetry": "Au (∥ b)", "relative_intensity": 5, "raman_active": false, "kinetic_energy": "O 80%"}, {"frequency_cm-1": 222, "symmetry": "Bu (⊥ b)", "relative_intensity": 25, "raman_active": false, "kinetic_energy": "O 50%, Ge 34%"}, {"frequency_cm-1": 230, "symmetry": "Bg", "relative_intensity": null, "raman_active": true, "kinetic_energy": "O 58%, Na 22%"}, {"frequency_cm-1": 246, "symmetry": "Ag", "relative_intensity": null, "raman_active": true, "kinetic_energy": "Na 55%, O 22%, Ge 22%"}, {"frequency_cm-1": 250, "symmetry": "Au (∥ b)", "relative_intensity": 0, "raman_active": false, "kinetic_energy": "Ge 40%, O 39%, Na 20%"}, {"frequency_cm-1": 252, "symmetry": "Bu (⊥ b)", "relative_intensity": 4, "raman_active": false, "kinetic_energy": "O 61%, Na 23%"}, {"frequency_cm-1": 261, "symmetry": "Bg", "relative_intensity": null, "raman_active": true, "kinetic_energy": "O 41%, Ge 36%"}, {"frequency_cm-1": 275, "symmetry": "Ag", "relative_intensity": null, "raman_active": true, "kinetic_energy": "O 46%, Ge 36%, Ga 18%"}, {"frequency_cm-1": 275, "symmetry": "Au (∥ b)", "relative_intensity": 5, "raman_active": false, "kinetic_energy": "Ge 50%, O 27%, Ga 17%"}, {"frequency_cm-1": 275, "symmetry": "Bu (⊥ b)", "relative_intensity": 46, "raman_active": false, "kinetic_energy": "O 67%, Ga 19%"}, {"frequency_cm-1": 279, "symmetry": "Bg", "relative_intensity": null, "raman_active": true, "kinetic_energy": "O 62%, Ge 20%, Ga 15%"}, {"frequency_cm-1": 302, "symmetry": "Ag", "relative_intensity": null, "raman_active": true, "kinetic_energy": "O 86%"}, {"frequency_cm-1": 306, "symmetry": "Bg", "relative_intensity": null, "raman_active": true, "kinetic_energy": "O 72%, Ga 16%"}, {"frequency_cm-1": 335, "symmetry": "Bu (⊥ b)", "relative_intensity": 11, "raman_active": false, "kinetic_energy": "O 71%, Ga 19%"}, {"frequency_cm-1": 345, "symmetry": "Au (∥ b)", "relative_intensity": 48, "raman_active": false, "kinetic_energy": "O 87%"}, {"frequency_cm-1": 351, "symmetry": "Ag", "relative_intensity": null, "raman_active": true, "kinetic_energy": "O 86%"}, {"frequency_cm-1": 360, "symmetry": "Au (∥ b)", "relative_intensity": 10, "raman_active": false, "kinetic_energy": "O 75%, Ge 19%"}, {"frequency_cm-1": 373, "symmetry": "Bg", "relative_intensity": null, "raman_active": true, "kinetic_energy": "O 65%, Ga 19%, Ge 16%"}, {"frequency_cm-1": 378, "symmetry": "Bu (⊥ b)", "relative_intensity": 64, "raman_active": false, "kinetic_energy": "O 61%, Ga 23%, Ge 17%"}, {"frequency_cm-1": 394, "symmetry": "Au (∥ b)", "relative_intensity": 12, "raman_active": false, "kinetic_energy": "O 94%"}, {"frequency_cm-1": 400, "symmetry": "Ag", "relative_intensity": null, "raman_active": true, "kinetic_energy": "O 78%, Ge 19%"}, {"frequency_cm-1": 439, "symmetry": "Ag", "relative_intensity": null, "raman_active": true, "kinetic_energy": "O 94%"}, {"frequency_cm-1": 442, "symmetry": "Bg", "relative_intensity": null, "raman_active": true, "kinetic_energy": "O 74%, Ge 17%"}, {"frequency_cm-1": 446, "symmetry": "Bu (⊥ b)", "relative_intensity": 6, "raman_active": false, "kinetic_energy": "O 88%"}, {"frequency_cm-1": 483, "symmetry": "Bg", "relative_intensity": null, "raman_active": true, "kinetic_energy": "O 97%"}, {"frequency_cm-1": 488, "symmetry": "Au (∥ b)", "relative_intensity": 15, "raman_active": false, "kinetic_energy": "O 70%, Ge 30%"}, {"frequency_cm-1": 507, "symmetry": "Bu (⊥ b)", "relative_intensity": 25, "raman_active": false, "kinetic_energy": "O 68%, Ge 29%"}, {"frequency_cm-1": 511, "symmetry": "Au (∥ b)", "relative_intensity": 4, "raman_active": false, "kinetic_energy": "O 82%, Ge 18%"}, {"frequency_cm-1": 535, "symmetry": "Bg", "relative_intensity": null, "raman_active": true, "kinetic_energy": "O 61%, Ge 39%"}, {"frequency_cm-1": 557, "symmetry": "Ag", "relative_intensity": null, "raman_active": true, "kinetic_energy": "O 79%, Ge 21%"}, {"frequency_cm-1": 705, "symmetry": "Bu (⊥ b)", "relative_intensity": 100, "raman_active": false, "kinetic_energy": "O 83%, Ge 16%", "motion": "stretches Ge–O"}, {"frequency_cm-1": 713, "symmetry": "Au (∥ b)", "relative_intensity": 1, "raman_active": false, "kinetic_energy": "O 89%", "motion": "stretches Ge–O"}, {"frequency_cm-1": 758, "symmetry": "Bg", "relative_intensity": null, "raman_active": true, "kinetic_energy": "O 92%", "motion": "stretches Ge–O"}, {"frequency_cm-1": 791, "symmetry": "Ag", "relative_intensity": null, "raman_active": true, "kinetic_energy": "O 86%", "motion": "stretches Ge–O"}, {"frequency_cm-1": 811, "symmetry": "Bu (⊥ b)", "relative_intensity": 86, "raman_active": false, "kinetic_energy": "O 90%", "motion": "stretches Ge–O"}, {"frequency_cm-1": 817, "symmetry": "Ag", "relative_intensity": null, "raman_active": true, "kinetic_energy": "O 91%", "motion": "stretches Ge–O"}, {"frequency_cm-1": 820, "symmetry": "Bg", "relative_intensity": null, "raman_active": true, "kinetic_energy": "O 85%", "motion": "stretches Ge–O"}, {"frequency_cm-1": 838, "symmetry": "Au (∥ b)", "relative_intensity": 82, "raman_active": false, "kinetic_energy": "O 88%", "motion": "stretches Ge–O"}, {"frequency_cm-1": 849, "symmetry": "Bu (⊥ b)", "relative_intensity": 14, "raman_active": false, "kinetic_energy": "O 89%", "motion": "stretches Ge–O"}, {"frequency_cm-1": 867, "symmetry": "Ag", "relative_intensity": null, "raman_active": true, "kinetic_energy": "O 92%", "motion": "stretches Ge–O"}, {"frequency_cm-1": 925, "symmetry": "Au (∥ b)", "relative_intensity": 9, "raman_active": false, "kinetic_energy": "O 96%", "motion": "stretches Ge–O"}, {"frequency_cm-1": 929, "symmetry": "Bg", "relative_intensity": null, "raman_active": true, "kinetic_energy": "O 96%", "motion": "stretches Ge–O"}]}, "ground_state": {"method": "r²SCAN", "program": "dft", "energy_above_hull_meV_per_atom": 0, "magnetic_order": "none"}, "notes_on_the_results": {"notes": ["The second strongest line, at 811 cm⁻¹, is 86% as strong as the strongest, so a small error could make them change places.", "The Born charges, as means over directions and each element's atoms, are 1.12 for Na, 3.44 for Ga, 3.38 for Ge and −1.89 for O. A line's dipole needn't follow from the mean Born charges, since their principal values run from −2.92 to −1.23 for O."]}, "run_times": {"this_property": ["r²SCAN DFPT Γ-point phonons, permittivity and Born charges with their ground state (20 atoms, 45 k-points, further k-points of its own for the field's response): 84 s on 16 vCPUs (Intel Xeon)."]}}